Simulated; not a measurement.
{"material": "amorphous Sb₄₇Se₅₃", "family": "infrared chalcogenide glasses", "design": {"base": "Se", "second": "Sb", "second_percent": 47, "third": null, "third_percent": 0, "fourth": null, "fourth_percent": 0}, "nominal_atomic_percent": {"Sb": 47.0, "Se": 53.0}, "method": "One cell of this glass, which learned potentials quenched from the melt and DFT then relaxed. One cell's values scatter about the glass's. The melts were cooled under a load, which was chosen to bring six trial glasses near their measured densities. So fast a quench leaves more disorder than a real glass has, and the composition may really crystallise or unmix. VASP then calculated the cells in r²SCAN+rVV10 at one k-point, without spin. A cell counts as relaxed if no force is over 0.15 eV/Å. A learned potential proposes how the ions follow a strain or a field, and directions in which it slides are pinned. That can leave one cell's modulus a fifth too high. The moduli are Voigt's averages, an upper bound. Neighbours are counted within 0.4 Å of the sum of their covalent radii but not across four-membered rings, and their means are over the atoms. The mean bond length averages each kind of bond's median. The formation energy is from the elements' crystals and molecules, whose runs had their own cutoff and k-meshes, with no correction. The electrons' responses are plain r²SCAN's. The spectrum is of independent electrons on a finer mesh, with the empty bands raised by HSE06's shift. Tauc's line is fitted where α is 100,000 to 400,000 per cm. The index is at 1550 nm, from that spectrum alone. The index leaves out the defects' absorption, below the Tauc gap or under 0.25 eV in r²SCAN. A nearly gapless cell's index can be a fifth from the others'.", "check_against_measurements": {"summary": "Against measurements on chalcogenide films and glasses, this method's mean error, and its root-mean-square error in a change, were: density 3% low and 4% (32 cases, and 1 with no value); Young's modulus 14% low and 20% (32 cases); index 7% high and 11% (18 cases); dielectric constant κ 4% high and 24% (8 cases, and 2 with no value); Tauc gap 22% low and 29% (27 cases). Over amorphous materials of all sorts, they were 1% high and 2% for 50 bond lengths, and 1% high and 13% for 53 coordination numbers. Between like materials the Tauc gap did no better than predicting no change. There were too few cases to judge dielectric constant κ. No formation energy or thermal conductivity was compared.", "properties": {"density": {"bar": "met", "least_change_taken_as_resolved": "10%"}, "Young's modulus": {"bar": "missed, with an error in a change of 20%, against a bar of 13% and 44% for predicting no change", "least_change_taken_as_resolved": "22%"}, "refractive index": {"bar": "missed, with an error in a change of 11%, against a bar of 3.5% and 22% for predicting no change", "least_change_taken_as_resolved": "13%"}, "mean bond length": {"bar": "missed, with an error in a change of 2.7% among films, against a bar of 2% and 22% for predicting no change", "least_change_taken_as_resolved": "4%"}, "mean coordination number": {"bar": "missed, with an error in a change of 13% (15% among films), against a bar of 10% and 69% for predicting no change", "least_change_taken_as_resolved": "17%"}}, "failed": {"Tauc gap, between like materials": "an error in a change of 29%, against a bar of 9% and 24% for predicting no change"}}, "atoms_in_the_cell": {"Sb": 46, "Se": 52}, "density_g_per_cm3": 5.375, "youngs_modulus_gpa": 21.659, "mean_coordination": 2.551, "mean_bond_length_angstrom": 2.685, "formation_energy_ev_per_atom": -0.15, "static_dielectric_constant": 26.604, "refractive_index": 3.601, "tauc_gap_ev": 1.165, "bulk_modulus_gpa": 17.046, "shear_modulus_gpa": 8.406, "electronic_dielectric_constant": 11.942, "hse06_gap_between_levels_at_gamma_ev": 1.228, "failures": [], "structure_from_the_learned_potential": {"cubic_cell_side_angstrom": 14.341, "positions_angstrom": {"Sb": [[12.325, 1.218, 5.334], [8.901, 8.175, 5.511], [4.841, 12.506, 14.244], [8.784, 4.854, 8.259], [8.3, 12.057, 1.104], [12.49, 11.445, 5.47], [1.482, 13.393, 12.79], [12.679, 3.244, 0.671], [5.656, 10.501, 7.717], [9.046, 1.591, 1.339], [6.503, 1.3, 9.942], [2.199, 7.45, 2.145], [3.711, 1.282, 7.999], [4.962, 2.167, 13.864], [5.203, 12.501, 4.621], [12.589, 2.389, 9.288], [10.655, 5.975, 11.528], [0.212, 5.33, 9.147], [0.061, 14.267, 2.276], [1.398, 3.265, 12.444], [4.548, 4.011, 7.386], [2.59, 9.407, 4.363], [8.265, 9.191, 11.544], [13.969, 6.956, 13.735], [9.212, 8.06, 1.388], [3.497, 6.588, 12.03], [2.845, 3.201, 2.313], [9.665, 5.089, 14.099], [1.599, 10.605, 12.002], [12.629, 11.985, 1.849], [8.808, 2.886, 6.138], [2.225, 8.91, 8.424], [6.888, 5.349, 13.284], [0.063, 13.388, 8.531], [6.035, 2.636, 5.322], [5.424, 9.691, 10.954], [9.82, 0.049, 11.564], [13.323, 7.652, 6.508], [8.937, 4.619, 3.826], [0.927, 7.691, 10.737], [5.337, 6.745, 3.446], [12.621, 9.196, 10.499], [8.86, 12.006, 8.599], [1.727, 1.663, 5.924], [14.298, 6.091, 3.427], [9.628, 0.133, 5.516]], "Se": [[5.549, 0.38, 1.271], [1.32, 6.414, 6.91], [10.631, 6.437, 4.614], [8.476, 9.396, 8.906], [8.196, 6.672, 10.851], [7.236, 11.201, 5.764], [12.189, 6.412, 8.506], [6.961, 5.763, 5.225], [14.17, 9.836, 7.738], [5.93, 0.475, 6.782], [0.848, 1.412, 9.337], [10.926, 9.658, 6.526], [10.201, 13.729, 0.449], [7.152, 12.201, 13.089], [0.306, 3.464, 3.05], [3.21, 1.069, 3.904], [6.406, 12.455, 9.364], [11.131, 2.549, 2.711], [9.958, 3.637, 10.181], [6.445, 3.963, 9.257], [10.002, 10.295, 0.31], [12.013, 0.086, 7.801], [3.668, 11.8, 6.597], [12.107, 3.49, 6.411], [0.781, 9.007, 0.535], [12.535, 6.462, 1.579], [3.382, 5.009, 4.107], [13.431, 4.219, 11.715], [10.755, 12.293, 3.695], [10.037, 11.882, 10.925], [8.9, 0.731, 9.117], [2.986, 4.352, 10.665], [6.063, 3.975, 1.127], [13.465, 0.851, 0.037], [6.992, 7.787, 0.021], [4.111, 9.522, 13.13], [0.944, 13.527, 6.052], [2.629, 11.296, 9.685], [13.419, 11.424, 11.431], [12.331, 0.52, 11.205], [1.877, 5.054, 14.281], [13.771, 10.284, 3.538], [7.856, 9.132, 3.307], [4.471, 7.99, 5.538], [1.719, 12.693, 0.946], [7.153, 2.132, 12.423], [4.245, 10.719, 2.885], [8.005, 0.45, 3.55], [11.75, 8.327, 12.87], [10.518, 2.744, 13.424], [4.007, 13.839, 12.179], [4.809, 7.349, 9.889]]}}, "structure_relaxed_by_dft": {"cubic_cell_side_angstrom": 14.421, "positions_angstrom": {"Sb": [[12.432, 1.23, 5.466], [8.94, 8.269, 5.524], [4.845, 12.656, 14.324], [8.807, 4.84, 8.244], [8.298, 12.178, 1.011], [12.493, 11.483, 5.467], [1.425, 13.521, 12.937], [12.832, 3.223, 0.791], [5.648, 10.609, 7.738], [9.149, 1.616, 1.308], [6.577, 1.347, 10.038], [2.243, 7.414, 2.173], [3.913, 1.156, 7.963], [5.017, 2.229, 13.975], [5.322, 12.468, 4.536], [12.643, 2.352, 9.435], [10.626, 6.035, 11.439], [0.332, 5.501, 9.112], [0.056, 14.205, 2.388], [1.375, 3.281, 12.393], [4.638, 3.928, 7.369], [2.652, 9.385, 4.419], [8.183, 9.228, 11.601], [14.076, 6.953, 13.797], [9.301, 8.153, 1.425], [3.447, 6.652, 12.098], [2.861, 3.142, 2.413], [9.783, 5.173, 14.069], [1.601, 10.733, 12.087], [12.709, 11.932, 1.876], [8.955, 2.886, 6.128], [2.188, 9.129, 8.484], [6.974, 5.354, 13.379], [0.015, 13.52, 8.661], [6.163, 2.66, 5.265], [5.356, 9.749, 11.069], [9.895, 0.082, 11.636], [13.447, 7.824, 6.506], [9.026, 4.702, 3.843], [0.939, 7.835, 10.8], [5.385, 6.707, 3.5], [12.611, 9.206, 10.706], [8.862, 12.122, 8.688], [1.742, 1.617, 6.069], [14.376, 6.074, 3.464], [9.727, 0.081, 5.464]], "Se": [[5.61, 0.403, 1.274], [1.395, 6.703, 6.864], [10.697, 6.547, 4.611], [8.39, 9.516, 8.945], [8.132, 6.724, 10.876], [7.316, 11.204, 5.829], [12.365, 6.516, 8.474], [7.04, 5.768, 5.277], [14.181, 10.013, 7.826], [6.061, 0.418, 6.642], [0.832, 1.509, 9.31], [10.952, 9.725, 6.602], [10.269, 13.806, 0.412], [7.123, 12.331, 13.09], [0.341, 3.44, 3.18], [3.167, 1.007, 3.961], [6.359, 12.61, 9.339], [11.166, 2.588, 2.76], [9.943, 3.7, 10.242], [6.487, 3.99, 9.282], [9.962, 10.363, 0.211], [12.025, 0.019, 7.849], [3.71, 11.93, 6.473], [12.062, 3.518, 6.459], [0.798, 8.954, 0.607], [12.662, 6.377, 1.567], [3.419, 4.999, 4.175], [13.51, 4.304, 11.51], [10.765, 12.303, 3.656], [10.013, 11.974, 11.03], [8.979, 0.775, 9.178], [3.011, 4.384, 10.677], [6.232, 3.958, 1.18], [13.526, 0.759, 0.186], [7.061, 7.759, 0.076], [4.096, 9.431, 13.264], [0.908, 13.574, 6.203], [2.628, 11.483, 9.796], [13.473, 11.394, 11.676], [12.442, 0.521, 11.347], [1.835, 4.986, 14.297], [13.788, 10.234, 3.595], [7.917, 9.246, 3.305], [4.57, 8.019, 5.576], [1.688, 12.665, 0.958], [7.206, 2.127, 12.511], [4.27, 10.669, 2.851], [8.089, 0.456, 3.511], [11.88, 8.332, 13.085], [10.714, 2.819, 13.49], [3.939, 14.024, 12.311], [4.721, 7.434, 9.928]]}}, "run_times": ["melt and quench on a learned NEP in LAMMPS, and an anneal on PET-MAD-S 1.6, 6 runs (98 to 102 atoms): 684 to 1,427 s each on 4 vCPUs (AMD EPYC, Intel Xeon).", "r²SCAN+rVV10 relaxation in VASP, 5 runs (98 to 102 atoms): 495 to 1,162 s each on 16 vCPUs (AMD EPYC, Intel Xeon).", "r²SCAN response to a field in VASP, 3 runs (98 to 102 atoms): 1,680 to 2,745 s each on 16 vCPUs (AMD EPYC).", "r²SCAN+rVV10 force constants in VASP, 3 runs (98 to 102 atoms): 375 to 525 s each on 16 vCPUs (AMD EPYC, Intel Xeon).", "r²SCAN+rVV10 elastic constants in VASP, 5 runs (98 to 102 atoms): 613 to 961 s each on 16 vCPUs (AMD EPYC, Intel Xeon).", "HSE06 levels in VASP, 3 runs (98 to 102 atoms): 153 to 184 s each on 16 vCPUs (AMD EPYC, Intel Xeon).", "r²SCAN optical spectrum in VASP, 3 runs (98 to 102 atoms): 559 to 777 s each on 16 vCPUs (AMD EPYC)."]}